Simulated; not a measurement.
{"formula": "TlCa2MnCl8", "space_group": "P2/m", "property": "relaxed structure and formation energy", "method": {"name": "r²SCAN+U+rVV10 (U = 1.7 eV on Mn)", "program": "our DFT code", "known_error": "On oxides and halides with a U in our tests, it missed measured formation enthalpies by 0.03 eV per atom and volumes by 2% on average. Its competing phases and elements may have used any of our builds. Put on one zero, their energies agreed within 0.13 meV per atom in nine of ten, but about one magnetic run in fifty ended in another state."}, "notes": ["A learned potential took the relaxation's first steps, and DFT finished it. No distortion of lower symmetry was looked for, except any that an order of spins or orbitals brings, so the crystal may be unstable against one.", "The values with spin–orbit coupling rest on a further run, with no atom moved and the spins started along c. All the others leave it out. In our tests on six compounds, our DFT code and VASP differed by 0.01 eV per atom on average in the coupling's effect on the formation energy.", "The hull is built from a list of measured and predicted phases of these elements, in the same method. Most of those were relaxed by a learned potential and then loosely by DFT, which in a few left the potential's cell as it was.", "The energies of the metals with a U, and of O₂, F₂ and Cl₂, each have a shift that is fitted to measured formation enthalpies.", "A label such as Cl1 counts that element's sites, in the structure's order.", "The formation energy is relative to hcp Tl, fcc Ca, Mn's fitted energy and Cl₂'s fitted energy.", "Our list of phases has no other structure of this formula, so none was compared.", "Its gap is called direct or indirect in the zone of the magnetic cell, which is twice as large as the crystal's primitive cell and folds its bands.", "In our tests on five chlorides and bromides, the gap in r²SCAN with a U was up to 1.5 eV too narrow.", "r²SCAN+U+rVV10 can choose the wrong magnetic order, or give one to a crystal that really has none."], "caution": "Some of these results are doubtful; see the notes after them.", "values": {"formation_energy_eV_per_atom": -1.952, "energy_above_hull_meV_per_atom": 70, "band_gap_eV": 0.18, "gap_is_direct": false, "least_direct_gap_eV": 0.43, "density_g_per_cm3": 3.26, "volume_Å3_per_atom": 26.46, "magnetic_order": "antiferromagnetic", "kind_of_order_is_decided_in_this_method": true, "net_moment_μB_per_formula_unit": 0.0, "formation_energy_with_spin_orbit_eV_per_atom": -1.94, "band_gap_with_spin_orbit_eV": 0.18, "dimensions_of_bonding": 3, "is_polar": false, "nearest_neighbours_Å": {"Mn–Cl": 2.53, "Ca–Cl": 2.72, "Tl–Cl": 2.79}, "neighbours": {"Tl": "6 Cl (2 at 2.79 and 4 at 2.83 Å) [TlCl₆ octahedron, angles 75 to 105°]", "Ca": "6 Cl (4 at 2.72 and 2 at 2.74 Å) [CaCl₆ octahedron, angles 78 to 97°]", "Mn": "6 Cl (4 at 2.53 and 2 at 2.59 Å) [MnCl₆ octahedron, angles 87 to 93°]", "Cl1": "2 Ca at 2.72 Å and 1 Tl at 2.79 Å", "Cl2": "1 Mn at 2.59 Å and 2 Ca at 2.72 Å", "Cl3": "1 Mn at 2.53 Å, 1 Ca at 2.74 Å and 1 Tl at 2.83 Å"}, "shortest_distances_of_other_pairs_Å": {"Ca–Ca": 3.94}, "lowest_mixture_of_other_formulas": [{"formula": "CaCl2", "space_group": "Pbca", "share_of_atoms": 0.5, "formation_energy_eV_per_atom": -2.734, "structure_is_by_analogy": true}, {"formula": "TlMnCl3", "space_group": "Pnma", "share_of_atoms": 0.208, "formation_energy_eV_per_atom": -1.48, "structure_is_from": "the Materials Project"}, {"formula": "TlCl3", "space_group": "C2/m", "share_of_atoms": 0.167, "formation_energy_eV_per_atom": -0.855, "structure_is_from": "the Materials Project"}, {"formula": "MnCl2", "space_group": "R-3m", "share_of_atoms": 0.125, "formation_energy_eV_per_atom": -1.635, "structure_is_from": "the Materials Project"}], "energy_above_that_mixture_meV_per_atom": 70}, "structure": {"cell": {"a": 6.079, "b": 8.166, "c": 6.397, "beta": 90.1}, "sites": [["Tl", "1a", 0, 0, 0], ["Ca", "2l", 0.5, 0.2588, 0.5], ["Mn", "1b", 0, 0.5, 0], ["Cl", "2m", 0.2632, 0, 0.6429], ["Cl", "2n", 0.2492, 0.5, 0.6714], ["Cl", "4o", 0.2358, 0.2744, 0.1531]], "relaxed_in": "r²SCAN+U+rVV10 (U = 1.7 eV on Mn)", "before_relaxation": {"source": "a calculated one from the Alexandria database", "space_group": "P2/m", "cell": {"a": 6.267, "b": 8.462, "c": 6.644, "beta": 93.05}, "sites": [["Tl", "1a", 0, 0, 0], ["Ca", "2l", 0.5, 0.2612, 0.5], ["Mn", "1b", 0, 0.5, 0], ["Cl", "2m", 0.2936, 0, 0.6427], ["Cl", "2n", 0.2686, 0.5, 0.6693], ["Cl", "4o", 0.2146, 0.3109, 0.1495]]}}, "notes_on_the_results": {"notes": ["Through its 6 Cl, Tl shares edges with 2 Mn, and corners with 8 Ca. Through its 6 Cl, Ca shares edges with 2 Ca, and corners with 4 Tl and 4 Mn. Through its 6 Cl, Mn shares edges with 2 Tl, and corners with 8 Ca.", "The CaCl₂ in the mixture lies 10 meV per atom below a measured form, which is in space group Pnnm (COD 1011280).", "Occupations of the d shells' natural orbitals, out of 1 for each spin, with U = 1.7 eV on Mn: Mn, majority 1.00 × 2, 0.99 × 3 and minority 0.09, 0.08, 0.03, 0.02 × 2.", "The electrons with a U may settle in several states, and this is the lowest that a search found in this cell.", "Spin–orbit coupling changes the gap by at most a third, and on average narrows the direct gaps by under a third of the least one, so the bands are taken not to be inverted by it."]}, "run_times": {"relaxation_and_ground_state": ["The learned potential PET-OMat, first guess at the structure, which DFT may not use (12 atoms): 10 s on 4 vCPUs (AMD EPYC).", "Our DFT code, r²SCAN+U+rVV10 single point, 2 runs (12 atoms, 36 k-points, spin-polarised): 17 to 23 s each on 4 vCPUs (Intel Xeon).", "Our DFT code, r²SCAN+U+rVV10 single point, 22 runs (spin-polarised): from 5 s (12 atoms, 60 k-points, light settings) to 53 s (24 atoms, 128 k-points) on 16 vCPUs, summing to 5.4 min.", "Our DFT code, r²SCAN+U+rVV10 search for the lowest filling of the orbitals, 2 runs (spin-polarised, light settings): 31 s (12 atoms, 8 k-points) and 50 s (24 atoms, 4 k-points) on 4 vCPUs (Intel Xeon).", "Our DFT code, r²SCAN+U+rVV10 relaxation, 4 runs (spin-polarised): from 20 s (12 atoms, 60 k-points, 9 steps) to 56 s (24 atoms, 75 k-points, 5 steps) on 16 vCPUs, summing to 2.4 min.", "Our DFT code, r²SCAN+U+rVV10 single point with band energies, 4 runs (24 atoms, spin-polarised): from 33 s (16 k-points, bands at 14 k-points) to 3.0 min (128 k-points, bands at 94 k-points) on 16 vCPUs (Intel Xeon), summing to 6.3 min.", "Our DFT code, r²SCAN+U+rVV10+SOC single point with band energies, 2 runs (24 atoms, 16 k-points): 77 s (bands at 14 k-points) and 82 s (with a search for the band edges over many further k-points) on 16 vCPUs (Intel Xeon).", "Together these used 4.6 vCPU-hours."]}}